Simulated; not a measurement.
{"formula": "Ba2Ca4Rh", "space_group": "I4/mmm", "property": "relaxed structure and formation energy", "method": {"name": "r²SCAN", "program": "dft", "known_error": "On alloys and other crystals with few anions or none in our tests, it missed measured formation enthalpies by 0.05 eV per atom and volumes by 1.5% on average. Its competing phases and elements may have used any of our builds. Put on one zero, their energies agreed within 0.13 meV per atom in nine of ten, but about one magnetic run in fifty ended in another state."}, "notes": ["A learned potential took the relaxation's first steps, and DFT finished it. No distortion of lower symmetry was looked for, except any that an order of spins or orbitals brings, so the crystal may be unstable against one.", "The hull is built from a list of measured and predicted phases of these elements, in the same method. Most of those were relaxed by a learned potential and then loosely by DFT, which in a few left the potential's cell as it was.", "In our tests the cohesive energies of 22 transition metals missed by 0.4 eV per atom on average, and a compound carries its elements' errors in proportion.", "The states at the Fermi level are averaged over about 0.1 eV.", "A label such as Ca1 counts that element's sites, in the structure's order.", "The formation energy is relative to bcc Ba, fcc Ca and fcc Rh.", "Our list of phases has no other structure of this formula, so none was compared.", "r²SCAN can give a metal moments that are too large, or that the real one lacks, and can choose the wrong order."], "values": {"formation_energy_eV_per_atom": -0.098, "energy_above_hull_meV_per_atom": 82, "cohesive_energy_eV_per_atom": 2.65, "band_gap_eV": 0.0, "states_at_fermi_level_per_eV_per_atom": 0.52, "unenhanced_sommerfeld_coefficient_mJ_per_K2_per_mol_of_atoms": 1.23, "density_g_per_cm3": 2.7, "volume_Å3_per_atom": 47.28, "magnetic_order": "ferromagnetic", "kind_of_order_is_decided_in_this_method": true, "net_moment_μB_per_formula_unit": 1.04, "dimensions_of_bonding": 3, "is_polar": false, "nearest_neighbours_Å": {"Ca–Rh": 2.67, "Ba–Ca": 4.08}, "neighbours": {"Ba": "9 Ca (4 at 4.08, 1 at 4.22 and 4 at 4.53 Å) and 4 Ba at 5.20 Å", "Ca1": "2 Rh at 2.81 Å (180° apart), 8 Ca (4 at 3.88 and 4 at 3.98 Å) and 4 Ba at 4.53 Å", "Ca2": "1 Rh at 2.67 Å, 4 Ca at 3.88 Å and 5 Ba (4 at 4.08 and 1 at 4.22 Å)", "Rh": "6 Ca (2 at 2.67 and 4 at 2.81 Å) [octahedron]"}, "lowest_mixture_of_other_formulas": [{"formula": "Ca5Rh", "space_group": "Pnma", "share_of_atoms": 0.686, "formation_energy_eV_per_atom": -0.215, "structure_is_from": "the Materials Project"}, {"formula": "Ba6Rh", "space_group": "Pnma", "share_of_atoms": 0.2, "formation_energy_eV_per_atom": -0.163, "structure_is_from": "Alexandria"}, {"formula": "Ba", "share_of_atoms": 0.114}], "energy_above_that_mixture_meV_per_atom": 82}, "structure": {"cell": {"a": 5.63, "c": 20.886}, "sites": [["Ba", "4e", 0, 0, 0.3301], ["Ca", "4c", 0, 0.5, 0], ["Ca", "4e", 0, 0, 0.1279], ["Rh", "2a", 0, 0, 0]], "relaxed_in": "r²SCAN", "before_relaxation": {"source": "a calculated one from the Alexandria database", "space_group": "I4/mmm", "cell": {"a": 5.641, "c": 20.039}, "sites": [["Ba", "4e", 0, 0, 0.3329], ["Ca", "4c", 0, 0.5, 0], ["Ca", "4e", 0, 0, 0.1342], ["Rh", "2a", 0, 0, 0]]}}, "run_times": {"relaxation_and_ground_state": ["The learned potential PET-MAD, first guess at the structure, which DFT may not use (7 atoms): 11 s on 4 vCPUs (Intel Xeon).", "r²SCAN single point, 6 runs: from 7 s (7 atoms, 100 k-points, light settings) to 32 s (14 atoms, 50 k-points, spin-polarised, light settings) on 4 vCPUs, summing to 1.8 min.", "r²SCAN single point (14 atoms, 64 k-points, spin-polarised, light settings): 11 s on 16 vCPUs (AMD EPYC).", "r²SCAN relaxation, 3 runs (7 atoms, 6 steps): from 14 s (392 k-points) to 60 s (392 k-points, spin-polarised) on 16 vCPUs (AMD EPYC), summing to 1.7 min.", "r²SCAN relaxation (7 atoms, 147 k-points, 7 steps): 25 s on 4 vCPUs (AMD EPYC).", "r²SCAN single point with band energies (7 atoms, 392 k-points, bands at 87 k-points, spin-polarised): 26 s on 16 vCPUs (AMD EPYC).", "Together these used 46 vCPU-minutes."]}}